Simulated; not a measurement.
{"formula": "LiEu2Si3", "space_group": "C2/m", "property": "relaxed structure and formation energy", "method": {"name": "r²SCAN", "program": "dft", "known_error": "On alloys and other crystals with few anions or none in our tests, it missed measured formation enthalpies by 0.05 eV per atom and volumes by 1.5% on average. Its competing phases and elements may have used one too. Put on one zero, their energies agreed within 0.13 meV per atom in nine of ten, but about one magnetic run in fifty ended in another state."}, "notes": ["A learned potential took the relaxation's first steps, and DFT finished it. No distortion of lower symmetry was looked for, except any that an order of spins or orbitals brings, so the crystal may be unstable against one.", "The hull is built from a list of measured and predicted phases of these elements, in the same method. Most of those were relaxed by a learned potential and then loosely by DFT, which in a few left the potential's cell as it was.", "The states at the Fermi level are averaged over about 0.1 eV.", "A label such as Eu1 counts that element's sites, in the structure's order.", "r²SCAN puts Eu's filled 4f levels too high, which narrows the gap of a compound of divalent Eu or closes it, and its volume can be 5% too small.", "r²SCAN can choose the wrong magnetic order in a metal."], "structure": {"cell": {"a": 15.327, "b": 4.505, "c": 7.788, "beta": 104.73}, "sites": [["Li", "4i", 0.2134, 0, 0.2705], ["Eu", "4i", 0.3771, 0, 0.0635], ["Eu", "4i", 0.3872, 0, 0.5692], ["Si", "4i", 0.044, 0, 0.1467], ["Si", "4i", 0.0462, 0, 0.6488], ["Si", "4i", 0.2037, 0, 0.7141]], "relaxed_in": "r²SCAN", "before_relaxation": {"source": "a calculated one from the Materials Project", "space_group": "C2/m", "cell": {"a": 15.321, "b": 4.525, "c": 7.808, "beta": 104.72}, "sites": [["Li", "4i", 0.2127, 0, 0.2867], ["Eu", "4i", 0.3749, 0, 0.0632], ["Eu", "4i", 0.3896, 0, 0.5706], ["Si", "4i", 0.0431, 0, 0.1467], ["Si", "4i", 0.0466, 0, 0.6492], ["Si", "4i", 0.204, 0, 0.7088]]}}, "values": {"formation_energy_eV_per_atom": -0.584, "energy_above_hull_meV_per_atom": 0, "cohesive_energy_eV_per_atom": 3.91, "band_gap_eV": 0.0, "states_at_fermi_level_per_eV_per_atom": 0.54, "unenhanced_sommerfeld_coefficient_mJ_per_K2_per_mol_of_atoms": 1.27, "density_g_per_cm3": 5.05, "volume_Å3_per_atom": 21.67, "magnetic_order": "antiferromagnetic", "kind_of_order_is_decided_in_this_method": true, "net_moment_μB_per_formula_unit": 0.0, "dimensions_of_bonding": 3, "is_polar": false, "nearest_neighbours_Å": {"Si–Si": 2.34, "Li–Si": 2.53, "Li–Eu": 3.06, "Eu–Si": 3.14}, "neighbours": {"Li": "3 Si (1 at 2.53 and 2 at 2.57 Å) and 6 Eu at 3.06 to 3.45 Å", "Eu1": "9 Si at 3.18 to 3.35 Å and 3 Li (1 at 3.31 and 2 at 3.45 Å)", "Eu2": "3 Li (1 at 3.06 and 2 at 3.16 Å) and 9 Si at 3.14 to 3.29 Å", "Si1": "2 Si at 2.34 and 2.36 Å, 1 Li at 2.53 Å and 6 Eu (2 at 3.15, 2 at 3.20 and 2 at 3.35 Å)", "Si2": "3 Si (1 at 2.34, 1 at 2.36 and 1 at 2.39 Å) and 6 Eu (2 at 3.14, 2 at 3.18 and 2 at 3.26 Å)", "Si3": "1 Si at 2.34 Å, 2 Li at 2.57 Å and 6 Eu at 3.21 to 3.29 Å"}, "shortest_distances_of_other_pairs_Å": {"Eu–Eu": 3.87}, "lowest_mixture_of_other_formulas": [{"formula": "LiEuSi2", "space_group": "Pnma", "share_of_atoms": 0.667, "formation_energy_eV_per_atom": -0.534, "structure_is_by_analogy": true}, {"formula": "EuSi", "space_group": "Cmcm", "share_of_atoms": 0.333, "formation_energy_eV_per_atom": -0.677, "structure_is_from": "the Materials Project"}], "energy_above_that_mixture_meV_per_atom": -2}, "notes_on_the_results": {"notes": ["The formation energy is relative to bcc Li, distorted bcc Eu (antiferromagnetic in r²SCAN) and diamond Si.", "Another structure of this formula, one built by analogy with a form of LiSr₂Si₃, in space group Fddd, lies 4 meV per atom above the crystal, which counts as a tie, and has nearly the same volume.", "The relaxed crystal is itself among the listed phases, one from the Materials Project, and the Materials Project or the COD lists a sample in its space group."]}, "run_times": {"relaxation_and_ground_state": ["r²SCAN single point (12 atoms, 36 k-points, spin-polarised): 16 s on 4 vCPUs (AMD EPYC).", "r²SCAN single point, 36 runs (spin-polarised): from 10 s (12 atoms, 240 k-points, light settings) to 49 s (24 atoms, 216 k-points) on 16 vCPUs (AMD EPYC), summing to 13 min.", "r²SCAN relaxation, 4 runs (spin-polarised): from 25 s (12 atoms, 160 k-points, 6 steps) to 2.1 min (12 atoms, 432 k-points, 5 steps) on 16 vCPUs (AMD EPYC), summing to 4.5 min.", "r²SCAN single point with band energies (24 atoms, 216 k-points, bands at 162 k-points, spin-polarised): 95 s on 16 vCPUs (AMD EPYC).", "Together these used 5.2 vCPU-hours."]}}